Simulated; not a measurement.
{"formula": "KLi2AsBr6", "space_group": "R-3", "property": "electric field gradients and quadrupole couplings", "method": {"name": "r²SCAN+rVV10", "program": "dft", "known_error": "In our tests on 74 crystals, 83 quadrupole couplings of various elements lay typically 10% from the measured ones, and within 25% four times in five, though small ones can be far off."}, "notes": ["The gradients are for atoms at rest. Vzz is the tensor's principal value of largest size. A coupling is the size of eQVzz/h, for the isotope's tabulated quadrupole moment Q (Stone, IAEA, INDC(NDS)-0833, 2021).", "The remaining notes are on the crystal's structure and ground state.", "The gap of a halide in r²SCAN+rVV10 is typically 25 to 35% too narrow, by our tests."], "values": {"sites": {"K": {"Vzz_1e21_V_per_m2": -1.19, "asymmetry": 0.0, "isotope": "39K", "quadrupole_coupling_size_MHz": 1.74, "highest_NQR_line_MHz": 0.87}, "Li": {"Vzz_1e21_V_per_m2": 0.009, "asymmetry": 0.0, "isotope": "7Li", "quadrupole_coupling_size_MHz": 0.0092, "highest_NQR_line_MHz": 0.0046}, "As": {"Vzz_1e21_V_per_m2": -0.2, "asymmetry": 0.0, "isotope": "75As", "quadrupole_coupling_size_MHz": 1.52, "highest_NQR_line_MHz": 0.76}, "Br": {"Vzz_1e21_V_per_m2": 26.8, "asymmetry": 0.07, "Vzz_axis": "towards a neighbouring As", "isotope": "79Br", "quadrupole_coupling_size_MHz": 200, "highest_NQR_line_MHz": 100}}}, "structure": {"cell": {"a": 6.704, "c": 22.971}, "sites": [["K", "3a", 0, 0, 0], ["Li", "6c", 0, 0, 0.1691], ["As", "3b", 0, 0, 0.5], ["Br", "18f", 0.0052, 0.3278, 0.4341]], "relaxed_in": "r²SCAN+rVV10", "starting_structure": "a calculated one from the Alexandria database"}, "ground_state": {"method": "r²SCAN+rVV10", "program": "dft", "energy_above_hull_meV_per_atom": 33, "magnetic_order": "none"}, "notes_on_the_results": {"notes": ["Among the atoms of Br, Vzz lies along 3 different directions.", "By Löwdin's projections, Br's p orbital along the axis of Vzz holds 1.64 electrons, and the two across it 1.93 each on average. These counts move charge from anions to cations, so they compare only between sites with like neighbours, and to about 0.03 electron. In our tests such counts followed large changes of a gradient, but not always those of about 10%."]}, "run_times": {"this_property": ["r²SCAN+rVV10 single point with electric field gradients (10 atoms, 196 k-points): 6 s on 16 vCPUs (Intel Xeon).", "r²SCAN+rVV10 single point (10 atoms, 196 k-points): 15 s on 16 vCPUs (Intel Xeon).", "Together these used 5.6 vCPU-minutes."]}}